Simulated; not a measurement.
{"formula": "Ni2Mo3O8", "space_group": "Cmc2_1", "property": "relaxed structure and ground state", "method": {"name": "revPBE+D3", "program": "dft", "in_general": "The crystal is relaxed with density functional theory in a plane-wave PAW code, using revPBE+D3, with spin. That is revPBE, a GGA functional, with the D3(BJ) correction for dispersion forces. DFT starts from a learned potential's guess (PET-MAD or PET-OMat) where that lies near the starting structure, and from the starting structure too where the guess goes far. A few collinear magnetic orders are tried wherever a moment survives, and the relaxation keeps the starting symmetry unless such an order lowers it. All this is at 0 K, for perfectly ordered crystals, without zero-point energy, spin–orbit coupling or a Hubbard U."}, "caution": "Some of these results are doubtful; see the notes after them.", "structure": {"cell": {"a": 5.757, "b": 10.02, "c": 9.994}, "sites": [["Ni", "4a", 0, 0.1573, 0], ["Ni", "4a", 0, 0.1668, 0.4418], ["Mo", "4a", 0, 0.3616, 0.7048], ["Mo", "8b", 0.2183, 0.4198, 0.2053], ["O", "4a", 0, 0.0208, 0.5899], ["O", "4a", 0, 0.177, 0.805], ["O", "4a", 0, 0.325, 0.3218], ["O", "4a", 0, 0.4932, 0.0639], ["O", "8b", 0.23, 0.2489, 0.5871], ["O", "8b", 0.2451, 0.0785, 0.3203]], "relaxed_in": "revPBE+D3", "starting_structure": "a calculated one from the Materials Cloud three-dimensional crystals database, as copied in the data set Massive Atomic Diversity", "before_relaxation": {"space_group": "P6_3mc", "cell": {"a": 5.716, "c": 9.748}, "sites": [["Ni", "2b", "1/3", "2/3", 0], ["Ni", "2b", "1/3", "2/3", 0.4347], ["Mo", "6c", 0.1466, 0.8534, 0.6994], ["O", "2a", 0, 0, 0.0565], ["O", "2b", "1/3", "2/3", 0.8033], ["O", "6c", 0.1706, 0.8294, 0.3167], ["O", "6c", 0.4892, 0.5108, 0.58]]}}, "values": {"volume_Å3_per_atom": 11.09, "density_g_per_cm3": 6.14, "formation_energy_eV_per_atom": -1.409, "band_gap_eV": 0.43, "least_direct_gap_eV": 0.52, "magnetic_order": "antiferromagnetic", "net_spin_moment_μB_per_formula_unit": 0.0, "largest_atomic_spin_moment_μB": 1.5}, "notes_on_the_results": {"notes": ["Relaxed Ni₂Mo₃O₈: space group Cmc2_1, 26 atoms in the primitive cell, 11.09 Å³ per atom, 6.14 g/cm³", "The crystal began in space group P6_3mc with 26 atoms in the primitive cell, and lost some of that symmetry.", "Neighbours: Ni1 has 4 O (1 at 1.96, 1 at 2.00 and 2 at 2.01 Å) [NiO₄ tetrahedron, angles 101 to 122°]. Ni2 has 6 O at 1.99 to 2.13 Å [NiO₆ octahedron, angles 77 to 98°]. Mo1 and Mo2 have 6 O at 1.96 to 2.14 Å and 2 Mo at 2.51 to 2.52 Å [MoO₆ octahedron, angles 78 to 101°]. O1 and O5 have 2 Ni at 2.00 to 2.13 Å and 2 Mo at 2.08 to 2.10 Å. O2 has 1 Ni at 1.96 Å and 3 Mo (1 at 2.10 and 2 at 2.14 Å). O3 and O6 have 2 Mo at 1.96 to 1.97 Å and 1 Ni at 1.99 to 2.06 Å. O4 has 3 Mo (1 at 2.02 and 2 at 2.03 Å). The shortest Ni–Mo distance is 3.21 Å and Ni–Ni 3.30 Å.", "DFT ends in this structure both from the starting structure and from a learned potential's guess.", "Formation energy: −1.409 eV per atom, from ferromagnetic fcc Ni (space group Fm-3m), bcc Mo (space group Im-3m) and O₂ molecules.", "D3's coefficients for Ni aren't steady in this crystal. As its lengths go from 85% to 102%, their change moves D3's energy by 36 meV per atom, by the program s-dftd3. In our tests of HSE06+D3, crystals in which it moved by over 8 meV per atom typically came out 2% larger in volume than in r²SCAN+rVV10, and others 3% smaller. So this cell and its energy may be false.", "Magnetism: antiferromagnetic, with no net moment. Spins are opposed in all of the Ni1–Ni2 pairs at 3.30 Å and in none at 3.42 Å. The spins form (010) layers 1.8 to 3.2 Å apart, two up and two down. In the usual hexagonal axes of the undistorted crystal, they are (100) layers. The moments within atomic spheres, whose radii are about 0.4 of each atom's shortest bond and so grow with it, are Ni1 ±1.45, Ni2 ±1.50, O2 ±0.04, O6 ±0.04, O3 ±0.05, O5 ±0.13 μB.", "This is the lowest state found from 11 collinear starts. On the structure relaxed from parallel spins, rougher runs with fewer k-points give the states these energies in meV per Ni, by the share of Ni–Ni pairs that are opposed: this order (1/3 at 3.38 Å and none at 4.41 Å), −6.4; 1/3 at 3.38 Å and all at 4.41 Å, −4.7; 2/3 at 3.38 Å and all at 4.41 Å, −4.3; 2/3 at 3.38 Å and none at 4.41 Å, −2.9; all at 3.38 Å and all at 4.41 Å, 0. With each relaxed and with the full k-points, this state lies 12.8 meV per Ni below the state that parallel spins led to. Some spins of a parallel start turned over by themselves, so there is no relaxed parallel state to compare with. The list leaves out further states, from −2.3 up.", "Band gap (revPBE+D3): 0.43 eV, indirect. The least direct gap is 0.52 eV. That is in the zone of the magnetic cell, which is twice as large as the crystal's primitive cell and folds its bands."], "on_the_method": {"caveats": ["D3's coefficients for Ni aren't steady in this crystal. As its lengths go from 85% to 102%, their change moves D3's energy by 36 meV per atom, by the program s-dftd3. In our tests of HSE06+D3, crystals in which it moved by over 8 meV per atom typically came out 2% larger in volume than in r²SCAN+rVV10, and others 3% smaller. So this cell and its energy may be false.", "D3's coefficients change steeply with this crystal's size, which may have given it a false cell, energy, modulus or magnetic order."]}}, "run_times": {"this_calculation": ["The learned potential PET-OMat, first guess at the structure, which DFT may not use (26 atoms): 15 s on 4 vCPUs (AMD EPYC).", "revPBE+D3 single point (26 atoms, 48 k-points, spin-polarised): 1.9 min on 4 vCPUs (AMD EPYC).", "revPBE+D3 relaxation, 5 runs (spin-polarised): from 10 s (26 atoms, 75 k-points, 2 steps) to 2.3 min (52 atoms, 45 k-points, 10 steps) on 16 vCPUs (AMD EPYC), summing to 4.2 min.", "revPBE+D3 single point, 13 runs (26 atoms): from 10 s (75 k-points, light settings) to 52 s (192 k-points, spin-polarised) on 4 vCPUs (AMD EPYC), summing to 5.2 min.", "revPBE+D3 single point, 6 runs (52 atoms, spin-polarised): from 32 s (54 k-points, light settings) to 1.9 min (96 k-points) on 16 vCPUs (AMD EPYC), summing to 6.5 min.", "revPBE+D3 single point with band energies, 2 runs (52 atoms, 96 k-points, spin-polarised): 2.4 min (bands at 49 k-points) and 6.4 min (bands at 19 k-points) on 16 vCPUs.", "s-dftd3, D3 dispersion energies at several volumes (52 atoms): 1 s on 4 vCPUs (Intel Xeon).", "Together these used 5.7 vCPU-hours."]}}